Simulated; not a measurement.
{"fragment": "SiH3", "formula": "SiH3", "covered_by": "CH3O*, 12 in the cell, or 7.8 a nm²", "face": "NbSi₂(10-12)", "about": "Part of a network of reactions for the thermal atomic layer deposition of NbSi2 on itself. The slab was cut from the crystal at rev-vdW-DF2's lattice (a = 4.810, c = 6.607 Å), and is 7.6 Å thick, with its lowest 52% of atoms held and Si outermost. In rev-vdW-DF2 it had the lowest surface energy, by only 1 to 3%, of 24 endings of 6 low-index faces that aren't polar, each in its smallest cell, at chemical potentials midway between those of the film's equilibria with its two neighbouring solids. In rev-vdW-DF2's tests of this slab with Cl, CO and an adatom, a finer k-mesh than the energies' moved an energy of adsorption by up to 0.006 eV (0.5%), a wider cell (where the site was the same) by 0.01 eV (1.0%), and more held layers by 0.03 eV (2.5%), where the percentages are of those energies' mean size.", "method": "Plane-wave PAW DFT in our DFT code. rev-vdW-DF2 made the structures and vibrations, from starts that learned potentials proposed, and r²SCAN+rVV10, optB88-vdW and RPBE are single points on those structures. optB88-vdW is close kin to rev-vdW-DF2, so their agreement shows little. RPBE has no dispersion, so it binds large fragments too weakly, to the slab and to each other. A star marks what is adsorbed. Energies are electronic, with no zero-point energy unless they say so. PET-MAD ran with D3 dispersion. The slab is Nb27Si60, with its lowest 45 atoms held, in a cell of 1.53 nm² by 25 Å, with a dipole correction. Its k-mesh is 2×2 shifted for structures and 3×3 shifted for energies, which are extrapolated from a Gaussian smearing of 0.2 eV. Each energy had a search for lower electronic states. rev-vdW-DF2's also tested for a magnet, and the other methods have spin only where it found one. In a bond or a structure the slab's atoms are marked (s) and the layer's (l), and z is from the slab's highest atom under the layer alone. Atoms count as bonded within 1.22 times the sum of their covalent radii plus 0.1 Å, and hollows of different stacking aren't told apart. Wavenumbers are with the slab held still, so by the reduced mass the stretch of a bond to one of its atoms is too low, by up to about half where that atom is much the lighter. The layer is held still too, so the stretch of a heavy atom's bond to one of its light atoms can be several times too low. The layer's copies are spectators, and whatever the equation names is added to them. Every structure has that same count, which stay whole on the slab but are arranged anew, and its energy is taken against the layer alone, as its own search arranged it, which needn't be the lowest way. What is added can squeeze the spectators into the rest of a small cell, which can cost more than on a wide face at this coverage. Only a metal atom that is added, bare or in a complex, may bond to spectators, and not if one of its ligands is their like. Any other bond to one counts as another species, and so as another step. Whether such a layer would form, or last at a process's temperature, isn't tested here.", "the_layer_alone_in_rev-vdW-DF2": {"copies_by_their_bonds": {"O to 1 Nb and 1 Si": 9, "O to 1 Si": 3}, "it_rebuilds_the_face": "It moves atoms of the slab by up to about 1.1 Å."}, "known_errors": ["Against 9 binding energies of H, O and small molecules on Ru, Rh and Ir, derived from measurements, the mean absolute error was 0.33 eV (29% of the mean size) in rev-vdW-DF2, 0.49 (43%) in r²SCAN+rVV10, 0.33 (29%) in optB88-vdW and 0.29 (25%) in RPBE. In rev-vdW-DF2, all of them were too strong. RPBE's error is mostly that of NH₃ and two alkanes, which it binds too weakly or not at all. In rev-vdW-DF2, 7 differences between them of over 0.2 eV (0.61 on average) were 25% off, and 100% had the right sign. So rev-vdW-DF2 missed our pass mark (0.2 eV and 25%, with differences under 50% off and 85% right in sign). Trends between faces are barely tested. No measured case had a halogen, a precursor or a large ligand, or was on Mo or a compound.", "That check is of clean faces. Among spectators only two values were checked, water's binding among O on Ru and CO's barrier to burning among O on Rh (with 0.44 of a layer, against the measured 0.5), and the mean absolute error was 0.18 eV (20% of the mean size) in rev-vdW-DF2, 0.33 (37%) in r²SCAN+rVV10, 0.18 (21%) in optB88-vdW and 0.27 (30%) in RPBE. These are too few for a pass.", "A lower arrangement may exist. A fragment that is no step's reactant has seldom had such a start.", "Of 161 random states and tops on covered faces, a search twice as long from another seed found one lower by over 0.1 eV for 29 (18%), by 1.12 eV at most, and only a higher one for 25. It found one for 1 of the 2 that had none.", "In 14 random cases with no spin in the narrower cells, VASP's r²SCAN+rVV10 gave the saddles' heights over their two ends within 0.008 eV of this program's on average (1.0% of their mean size), and 0.04 eV at worst."], "search": "The learned potential PET-MAD relaxed 118 starts, and then 64 changes to the lowest. Some were set aside, as a spectator rose out of contact with the slab (2 starts); one of the slab's atoms left its site (2 starts); it broke up (1 start). Another learned potential relaxed the lowest again. DFT relaxed 5 of the proposed structures.", "reaction": "SiH4(g) → SiH3* + 0.5 H2(g)", "its_energy_eV": {"covered": {"rev-vdW-DF2": 0.06, "r²SCAN+rVV10": 0.01, "optB88-vdW": 0.2, "RPBE": 0.86, "range": "0.85 eV, 301% of their mean size (0.19 eV without RPBE)", "signs": "too near zero to tell"}, "clean": {"rev-vdW-DF2": -0.91, "r²SCAN+rVV10": -0.98, "optB88-vdW": -0.85, "RPBE": -0.4}}, "rise_from_the_clean_face_eV": {"rev-vdW-DF2": 0.97, "r²SCAN+rVV10": 0.98, "optB88-vdW": 1.05, "RPBE": 1.27, "range": "0.30 eV, 28% of their mean size (0.08 eV without RPBE)", "signs": "agree"}, "in_rev-vdW-DF2": {"bonded": "Si to 2 Nb and 2 Si; H to 1 Nb", "bonded_on_the_clean_face": "Si to 1 Nb and 1 Si; H to 1 Nb", "bonds_to_the_slab_Å": {"Si1–Nb(s)": [2.6, 2.72], "Si1–Si(s)": [2.65, 2.88], "H3–Nb(s)": [1.9]}, "own_bonds_Å": {"Si1–H2": 1.51, "Si1–H3": 1.68, "Si1–H4": 1.5}, "bader_charge_e": -0.46, "bader_charges_e": {"Si1": 1.42, "H2": -0.65, "H3": -0.58, "H4": -0.65}, "work_function_eV": {"the_layer_alone": 2.75, "with_it": 2.82}, "wavenumbers_cm-1": "158 210 308 435 507 739 760 963 1183 1480 2028 2078", "to_the_nearest_spectators_Å": ["H2–H(l) 2.22", "H4–H(l) 2.29", "H2–H(l) 2.38"], "structure_Å": "Si1 0.00 0.00 0.21; H2 -0.33 -0.90 1.39; H3 1.52 -0.70 0.18; H4 0.37 1.26 0.95; Nb(s) -1.37 0.11 -1.99; Nb(s) 1.63 -1.07 -1.68; Si(s) -0.71 -2.21 -1.07; Si(s) -2.83 0.54 0.08; H(l) -1.55 -2.62 2.10; H(l) -0.20 2.61 2.70; H(l) 1.06 -2.82 1.65"}, "notes_on_the_results": {"doubts": ["SiH3*, with the layer, moves an atom of the slab by about 1.08 Å, so it doesn't simply lie on the face as that was cut."]}, "run_times": ["a search for a fragment's layers with the learned potential PET-MAD (197 atoms): 9,747 s on 16 vCPUs (AMD EPYC).", "anneals by molecular dynamics, and relaxations with a learned potential, and not DFT (147 atoms): 68 s on one shared H100.", "relaxations with a learned potential, and not DFT, 2 runs (147 to 151 atoms): 2 to 3 s each on one shared H100.", "rev-vdW-DF2 relaxation of a slab in our DFT code, 10 runs (147 to 151 atoms): 166 to 349 s each on 16 vCPUs (AMD EPYC, Intel Xeon).", "rev-vdW-DF2 single point on a slab in our DFT code, with a search for lower electronic states, 4 runs (147 to 151 atoms): 52 to 487 s each on 16 vCPUs (AMD EPYC, Intel Xeon).", "a search for a fragment's poses with the learned potential PET-MAD (91 atoms): 97 s on 16 vCPUs (AMD EPYC).", "a search for a fragment's poses among spectators with the learned potential PET-MAD (151 atoms): 1,105 s on 16 vCPUs (AMD EPYC).", "r²SCAN+rVV10 single point on a slab in our DFT code, with a search for lower electronic states, 2 runs (147 to 151 atoms): 154 to 360 s each on 16 vCPUs (AMD EPYC).", "optB88-vdW single point on a slab in our DFT code, with a search for lower electronic states, 2 runs (147 to 151 atoms): 53 to 86 s each on 16 vCPUs (AMD EPYC).", "RPBE single point on a slab in our DFT code, with a search for lower electronic states, 2 runs (147 to 151 atoms): 70 to 98 s each on 16 vCPUs (AMD EPYC, Intel Xeon).", "rev-vdW-DF2 force constants of an adsorbate by finite differences in our DFT code (151 atoms): 686 s on 16 vCPUs (Intel Xeon)."]}